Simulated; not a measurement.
{"material": "amorphous La₀.₈Al₀.₂O₁.₂₉N₀.₁₄ on GaN", "family": "amorphous insulators on GaN and silicon carbide", "design": {"channel": "GaN", "host": "La", "guest": "Al", "share": 0.2, "nitrogen": 0.1}, "what": "one periodic stack of amorphous La₀.₈Al₀.₂O₁.₂₉N₀.₁₄ and GaN(0001), with two interfaces", "formula": "Al8Ga120La33H18N127O60", "method": "Quenched from the melt with the learned potential PET-MAD, and partly relaxed in r²SCAN with the channel's inner planes held. The barriers use this stack's line-up, HSE06 edges for the channel, and dielectric-dependent PBE0 edges for the vibrating glass. The channel is two mirrored halves, whose backs are capped with hydrogen and face each other across a gap.", "check_against_measurements": {"summary": "Barriers for holes were compared with 18 photoemission values from three groups, mostly of simple oxides on GaN. A change of insulator within one group's values was 0.63 eV off, against 1.03 eV for predicting no change, but among the metal oxides alone it was hardly better than predicting no change. Barriers for electrons failed the same check (1.6 eV off, no better than no change), and oxynitrides, the interface's own dipole and the other properties are unchecked.", "properties": {"barrier for holes": {"bar": "missed, with an error in a change of 0.63 eV, where 0.5 was allowed and predicting no change gives 1.03", "least_change_taken_as_resolved": "0.65 eV"}}, "failed": {"barrier for electrons": "an error in a change of 1.63 eV, against a bar of 0.50 and 1.60 for predicting no change"}}, "known_limit": "Against 12 measured cases on GaN and SiC, ten of this method's conduction edges were within about 0.8 eV, as often high as low. MgO's was about 3 eV too low, and that of an oxide of Al and Ti 1.5 eV too high. So a change in the barrier for electrons between insulators was no better than predicting none.", "caveats": ["By our own rule, a cell is partly crystallised if its cations' strongest Bragg peak is over half a perfect crystal's. Glassy ones have 0.15 to 0.4 of it, and some lie between.", "The hybrid's gaps of these glasses can miss those of real films by about 2 eV either way. Silica's is 9.9 eV against a measured 8.9 (Afanas'ev and Stesmans, 2000), and MgO's barriers on GaN are 2.3 eV for holes and 0.1 for electrons, against a measured 1.2 and 2.8 (Supardan and colleagues, 2019)."], "against_photoemission": "This very pair wasn't compared. In the check's La₂O₃ on GaN, the barrier for holes is 0.97 eV below one group's measured value. Nitrogen moves the valence edge, and this design may miss by another amount.", "quench_ps": 13.8, "partly_crystallised": false, "strongest_bragg_peak_of_the_cations": 0.251, "barriers_ev": {"electrons": 2.065, "holes": -1.048}, "r2scan_gap_at_one_k_point_ev": 0.745, "largest_force_left_ev_angstrom": 0.288, "structure_from_learned_potential": {"lattice_angstrom": [[9.567, 5.524, 0.0], [-9.567, 5.524, 0.0], [0.0, 0.0, 48.276]], "sites_fractional": [["Ga", 0.999, 0.5034, 0.5774], ["Ga", 0.1705, 0.8341, 0.5789], ["Ga", 0.0045, 0.0027, 0.5842], ["Ga", 0.1695, 0.3359, 0.5794], ["Ga", 0.3366, 0.6667, 0.58], ["Ga", 0.3383, 0.1656, 0.5789], ["Ga", 0.4965, 0.496, 0.5835], ["Ga", 0.6685, 0.838, 0.5851], ["Ga", 0.5025, 0.9981, 0.5831], ["Ga", 0.6692, 0.3349, 0.5842], ["Ga", 0.8317, 0.6654, 0.5742], ["Ga", 0.8346, 0.1651, 0.5738], ["N", 0.1695, 0.6681, 0.566], ["N", 0.3376, 0.9993, 0.567], ["N", 0.1688, 0.1657, 0.5676], ["N", 0.3363, 0.5006, 0.5671], ["N", 0.504, 0.8347, 0.5685], ["N", 0.5049, 0.3345, 0.5685], ["N", 0.6644, 0.668, 0.5699], ["N", 0.8387, 0.9993, 0.5684], ["N", 0.6678, 0.1678, 0.5688], ["N", 0.8287, 0.4977, 0.5664], ["N", 0.0006, 0.8346, 0.5689], ["N", 0.0006, 0.3348, 0.5672], ["Ga", 0.1682, 0.6675, 0.5263], ["Ga", 0.3347, 0.0002, 0.5269], ["Ga", 0.1668, 0.1661, 0.5273], ["Ga", 0.3343, 0.5004, 0.5271], ["Ga", 0.5008, 0.8341, 0.528], ["Ga", 0.5011, 0.3343, 0.5279], ["Ga", 0.6635, 0.6667, 0.5276], ["Ga", 0.8339, 0.9973, 0.5272], ["Ga", 0.6643, 0.1668, 0.5272], ["Ga", 0.8317, 0.4979, 0.526], ["Ga", 0.0018, 0.8355, 0.5269], ["Ga", 0.0017, 0.3344, 0.526], ["N", 0.0, 0.5, 0.5141], ["N", 0.1667, 0.8333, 0.5141], ["N", 0.0, 0.0, 0.5141], ["N", 0.1667, 0.3333, 0.5141], ["N", 0.3333, 0.6667, 0.5141], ["N", 0.3333, 0.1667, 0.5141], ["N", 0.5, 0.5, 0.5141], ["N", 0.6667, 0.8333, 0.5141], ["N", 0.5, 0.0, 0.5141], ["N", 0.6667, 0.3333, 0.5141], ["N", 0.8333, 0.6667, 0.5141], ["N", 0.8333, 0.1667, 0.5141], ["Ga", 0.0, 0.5, 0.4736], ["Ga", 0.1667, 0.8333, 0.4736], ["Ga", 0.0, 0.0, 0.4736], ["Ga", 0.1667, 0.3333, 0.4736], ["Ga", 0.3333, 0.6667, 0.4736], ["Ga", 0.3333, 0.1667, 0.4736], ["Ga", 0.5, 0.5, 0.4736], ["Ga", 0.6667, 0.8333, 0.4736], ["Ga", 0.5, 0.0, 0.4736], ["Ga", 0.6667, 0.3333, 0.4736], ["Ga", 0.8333, 0.6667, 0.4736], ["Ga", 0.8333, 0.1667, 0.4736], ["N", 0.1667, 0.6667, 0.4603], ["N", 0.3333, 1.0, 0.4603], ["N", 0.1667, 0.1667, 0.4603], ["N", 0.3333, 0.5, 0.4603], ["N", 0.5, 0.8333, 0.4603], ["N", 0.5, 0.3333, 0.4603], ["N", 0.6667, 0.6667, 0.4603], ["N", 0.8333, 1.0, 0.4603], ["N", 0.6667, 0.1667, 0.4603], ["N", 0.8333, 0.5, 0.4603], ["N", 0.0, 0.8333, 0.4603], ["N", 1.0, 0.3333, 0.4603], ["Ga", 0.1667, 0.6667, 0.4198], ["Ga", 0.3333, 1.0, 0.4198], ["Ga", 0.1667, 0.1667, 0.4198], ["Ga", 0.3333, 0.5, 0.4198], ["Ga", 0.5, 0.8333, 0.4198], ["Ga", 0.5, 0.3333, 0.4198], ["Ga", 0.6667, 0.6667, 0.4198], ["Ga", 0.8333, 1.0, 0.4198], ["Ga", 0.6667, 0.1667, 0.4198], ["Ga", 0.8333, 0.5, 0.4198], ["Ga", 0.0, 0.8333, 0.4198], ["Ga", 1.0, 0.3333, 0.4198], ["N", 0.0, 0.5, 0.4065], ["N", 0.1667, 0.8333, 0.4065], ["N", 0.0, 0.0, 0.4065], ["N", 0.1667, 0.3333, 0.4065], ["N", 0.3333, 0.6667, 0.4065], ["N", 0.3333, 0.1667, 0.4065], ["N", 0.5, 0.5, 0.4065], ["N", 0.6667, 0.8333, 0.4065], ["N", 0.5, 0.0, 0.4065], ["N", 0.6667, 0.3333, 0.4065], ["N", 0.8333, 0.6667, 0.4065], ["N", 0.8333, 0.1667, 0.4065], ["Ga", 0.0, 0.5, 0.366], ["Ga", 0.1667, 0.8333, 0.366], ["Ga", 0.0, 0.0, 0.366], ["Ga", 0.1667, 0.3333, 0.366], ["Ga", 0.3333, 0.6667, 0.366], ["Ga", 0.3333, 0.1667, 0.366], ["Ga", 0.5, 0.5, 0.366], ["Ga", 0.6667, 0.8333, 0.366], ["Ga", 0.5, 0.0, 0.366], ["Ga", 0.6667, 0.3333, 0.366], ["Ga", 0.8333, 0.6667, 0.366], ["Ga", 0.8333, 0.1667, 0.366], ["N", 0.1667, 0.6667, 0.3527], ["N", 0.3333, 1.0, 0.3527], ["N", 0.1667, 0.1667, 0.3527], ["N", 0.3333, 0.5, 0.3527], ["N", 0.5, 0.8333, 0.3527], ["N", 0.5, 0.3333, 0.3527], ["N", 0.6667, 0.6667, 0.3527], ["N", 0.8333, 1.0, 0.3527], ["N", 0.6667, 0.1667, 0.3527], ["N", 0.8333, 0.5, 0.3527], ["N", 0.0, 0.8333, 0.3527], ["N", 1.0, 0.3333, 0.3527], ["H", 0.3333, 1.0, 0.3316], ["H", 0.1667, 0.1667, 0.3316], ["H", 0.3333, 0.5, 0.3316], ["H", 0.5, 0.8333, 0.3316], ["H", 0.6667, 0.6667, 0.3316], ["H", 0.6667, 0.1667, 0.3316], ["H", 0.8333, 0.5, 0.3316], ["H", 0.0, 0.8333, 0.3316], ["H", 1.0, 0.3333, 0.3316], ["Ga", 0.9974, 0.4948, 0.9994], ["Ga", 0.1628, 0.8324, 0.0001], ["Ga", 0.0212, 0.0195, 0.0029], ["Ga", 0.1608, 0.3352, 0.0096], ["Ga", 0.3337, 0.6736, 0.0016], ["Ga", 0.3127, 0.1561, 0.9992], ["Ga", 0.4859, 0.4931, 0.0004], ["Ga", 0.6785, 0.8327, 0.9981], ["Ga", 0.4973, 0.0009, 0.9949], ["Ga", 0.6578, 0.3378, 0.9997], ["Ga", 0.8372, 0.6646, 0.0016], ["Ga", 0.8216, 0.1601, 0.9957], ["N", 0.1628, 0.6653, 0.0134], ["N", 0.3315, 0.9982, 0.0123], ["N", 0.1708, 0.1782, 0.019], ["N", 0.3285, 0.5048, 0.0143], ["N", 0.5089, 0.8383, 0.0111], ["N", 0.4848, 0.3265, 0.0125], ["N", 0.6618, 0.6582, 0.0119], ["N", 0.84, 0.0026, 0.0118], ["N", 0.6591, 0.1678, 0.0112], ["N", 0.8315, 0.4959, 0.0135], ["N", 1.0, 0.8383, 0.0134], ["N", 0.9889, 0.3255, 0.0134], ["Ga", 0.1657, 0.6665, 0.0539], ["Ga", 0.3344, 1.0, 0.053], ["Ga", 0.1676, 0.1663, 0.0576], ["Ga", 0.3349, 0.5023, 0.0554], ["Ga", 0.5026, 0.8361, 0.0528], ["Ga", 0.4976, 0.3316, 0.0535], ["Ga", 0.6663, 0.6662, 0.0535], ["Ga", 0.8341, 0.0011, 0.0531], ["Ga", 0.665, 0.1662, 0.0524], ["Ga", 0.8328, 0.4987, 0.054], ["Ga", 0.0005, 0.8339, 0.0543], ["Ga", 0.9953, 0.3318, 0.0546], ["N", 0.0, 0.5, 0.0671], ["N", 0.1667, 0.8333, 0.0671], ["N", 0.0, 0.0, 0.0671], ["N", 0.1667, 0.3333, 0.0671], ["N", 0.3333, 0.6667, 0.0671], ["N", 0.3333, 0.1667, 0.0671], ["N", 0.5, 0.5, 0.0671], ["N", 0.6667, 0.8333, 0.0671], ["N", 0.5, 0.0, 0.0671], ["N", 0.6667, 0.3333, 0.0671], ["N", 0.8333, 0.6667, 0.0671], ["N", 0.8333, 0.1667, 0.0671], ["Ga", 0.0, 0.5, 0.1076], ["Ga", 0.1667, 0.8333, 0.1076], ["Ga", 0.0, 0.0, 0.1076], ["Ga", 0.1667, 0.3333, 0.1076], ["Ga", 0.3333, 0.6667, 0.1076], ["Ga", 0.3333, 0.1667, 0.1076], ["Ga", 0.5, 0.5, 0.1076], ["Ga", 0.6667, 0.8333, 0.1076], ["Ga", 0.5, 0.0, 0.1076], ["Ga", 0.6667, 0.3333, 0.1076], ["Ga", 0.8333, 0.6667, 0.1076], ["Ga", 0.8333, 0.1667, 0.1076], ["N", 0.1667, 0.6667, 0.1209], ["N", 0.3333, 1.0, 0.1209], ["N", 0.1667, 0.1667, 0.1209], ["N", 0.3333, 0.5, 0.1209], ["N", 0.5, 0.8333, 0.1209], ["N", 0.5, 0.3333, 0.1209], ["N", 0.6667, 0.6667, 0.1209], ["N", 0.8333, 1.0, 0.1209], ["N", 0.6667, 0.1667, 0.1209], ["N", 0.8333, 0.5, 0.1209], ["N", 0.0, 0.8333, 0.1209], ["N", 1.0, 0.3333, 0.1209], ["Ga", 0.1667, 0.6667, 0.1614], ["Ga", 0.3333, 1.0, 0.1614], ["Ga", 0.1667, 0.1667, 0.1614], ["Ga", 0.3333, 0.5, 0.1614], ["Ga", 0.5, 0.8333, 0.1614], ["Ga", 0.5, 0.3333, 0.1614], ["Ga", 0.6667, 0.6667, 0.1614], ["Ga", 0.8333, 1.0, 0.1614], ["Ga", 0.6667, 0.1667, 0.1614], ["Ga", 0.8333, 0.5, 0.1614], ["Ga", 0.0, 0.8333, 0.1614], ["Ga", 1.0, 0.3333, 0.1614], ["N", 0.0, 0.5, 0.1747], ["N", 0.1667, 0.8333, 0.1747], ["N", 0.0, 0.0, 0.1747], ["N", 0.1667, 0.3333, 0.1747], ["N", 0.3333, 0.6667, 0.1747], ["N", 0.3333, 0.1667, 0.1747], ["N", 0.5, 0.5, 0.1747], ["N", 0.6667, 0.8333, 0.1747], ["N", 0.5, 0.0, 0.1747], ["N", 0.6667, 0.3333, 0.1747], ["N", 0.8333, 0.6667, 0.1747], ["N", 0.8333, 0.1667, 0.1747], ["Ga", 0.0, 0.5, 0.2152], ["Ga", 0.1667, 0.8333, 0.2152], ["Ga", 0.0, 0.0, 0.2152], ["Ga", 0.1667, 0.3333, 0.2152], ["Ga", 0.3333, 0.6667, 0.2152], ["Ga", 0.3333, 0.1667, 0.2152], ["Ga", 0.5, 0.5, 0.2152], ["Ga", 0.6667, 0.8333, 0.2152], ["Ga", 0.5, 0.0, 0.2152], ["Ga", 0.6667, 0.3333, 0.2152], ["Ga", 0.8333, 0.6667, 0.2152], ["Ga", 0.8333, 0.1667, 0.2152], ["N", 0.1667, 0.6667, 0.2285], ["N", 0.3333, 1.0, 0.2285], ["N", 0.1667, 0.1667, 0.2285], ["N", 0.3333, 0.5, 0.2285], ["N", 0.5, 0.8333, 0.2285], ["N", 0.5, 0.3333, 0.2285], ["N", 0.6667, 0.6667, 0.2285], ["N", 0.8333, 1.0, 0.2285], ["N", 0.6667, 0.1667, 0.2285], ["N", 0.8333, 0.5, 0.2285], ["N", 0.0, 0.8333, 0.2285], ["N", 1.0, 0.3333, 0.2285], ["H", 0.3333, 1.0, 0.2496], ["H", 0.1667, 0.1667, 0.2496], ["H", 0.3333, 0.5, 0.2496], ["H", 0.5, 0.8333, 0.2496], ["H", 0.6667, 0.6667, 0.2496], ["H", 0.6667, 0.1667, 0.2496], ["H", 0.8333, 0.5, 0.2496], ["H", 0.0, 0.8333, 0.2496], ["H", 1.0, 0.3333, 0.2496], ["O", 0.9458, 0.9238, 0.8408], ["La", 0.8646, 0.6958, 0.8606], ["La", 0.2085, 0.5697, 0.8765], ["N", 0.1734, 0.095, 0.9686], ["O", 0.0221, 0.3348, 0.8724], ["O", 0.6863, 0.8767, 0.6211], ["O", 0.5957, 0.7432, 0.8014], ["O", 0.5288, 0.1474, 0.887], ["La", 0.3845, 0.4927, 0.8087], ["La", 0.6258, 0.2118, 0.9334], ["N", 0.4712, 0.9825, 0.9546], ["O", 0.0854, 0.8603, 0.7883], ["N", 0.5209, 0.539, 0.6836], ["La", 0.534, 0.8333, 0.7606], ["La", 0.307, 0.9431, 0.8783], ["La", 0.9971, 0.6109, 0.9306], ["O", 0.4981, 0.8002, 0.6944], ["La", 0.3708, 0.3002, 0.7359], ["O", 0.3836, 0.5308, 0.8604], ["O", 0.4754, 0.4766, 0.6208], ["O", 0.4916, 0.0107, 0.6205], ["La", 0.6776, 0.9537, 0.6632], ["O", 0.964, 0.0675, 0.7809], ["O", 0.2205, 0.574, 0.7988], ["La", 0.1751, 0.9058, 0.7455], ["O", 0.6638, 0.7232, 0.8699], ["O", 0.8684, 0.6653, 0.9638], ["O", 0.0409, 0.1138, 0.9181], ["La", 0.7276, 0.6151, 0.7126], ["O", 0.4885, 0.6683, 0.9163], ["Al", 0.1582, 0.6611, 0.6274], ["O", 0.8094, 0.6223, 0.8126], ["La", 0.2578, 0.7615, 0.6937], ["N", 0.356, 0.1181, 0.763], ["O", 0.3016, 0.9709, 0.6676], ["O", 0.3248, 0.1425, 0.6179], ["La", 0.2833, 0.2518, 0.93], ["Al", 0.5142, 0.5917, 0.8856], ["O", 0.23, 0.261, 0.8369], ["O", 0.9567, 0.3354, 0.7439], ["O", 0.631, 0.3744, 0.9624], ["O", 0.7505, 0.3388, 0.7959], ["La", 0.3017, 0.487, 0.6532], ["Al", 0.3088, 0.8229, 0.9479], ["O", 0.8948, 0.7396, 0.9104], ["La", 0.8743, 0.3983, 0.655], ["O", 0.8588, 0.9497, 0.6869], ["La", 0.642, 0.925, 0.9303], ["La", 0.4461, 0.2871, 0.8595], ["O", 0.6249, 0.4026, 0.7325], ["O", 0.0383, 0.0227, 0.6218], ["O", 0.0095, 0.4691, 0.9623], ["La", 0.0461, 0.127, 0.8676], ["La", 0.1924, 0.5024, 0.7507], ["O", 0.1631, 0.3176, 0.617], ["La", 0.5337, 0.3691, 0.6546], ["Al", 0.1895, 0.1823, 0.6292], ["N", 0.2584, 0.3433, 0.7715], ["La", 0.2189, 0.7713, 0.8144], ["O", 0.1925, 0.8322, 0.6178], ["La", 0.9062, 0.0532, 0.732], ["Al", 0.3356, 0.9928, 0.6325], ["O", 0.3394, 0.0488, 0.8328], ["La", 0.9671, 0.2776, 0.9287], ["La", 0.7778, 0.2601, 0.8669], ["O", 0.13, 0.0771, 0.7209], ["O", 0.2479, 0.756, 0.914], ["La", 0.8441, 0.822, 0.7927], ["O", 0.766, 0.1899, 0.6818], ["O", 0.0527, 0.7848, 0.7033], ["O", 0.2834, 0.7615, 0.7423], ["O", 0.9975, 0.5355, 0.614], ["O", 0.7663, 0.089, 0.898], ["O", 0.1557, 0.8136, 0.9613], ["La", 0.1913, 0.1222, 0.7988], ["O", 0.3035, 0.6472, 0.6173], ["O", 0.8365, 0.39, 0.9115], ["La", 0.8795, 0.2232, 0.7906], ["O", 0.4487, 0.8934, 0.7992], ["O", 0.1289, 0.593, 0.6606], ["O", 0.3757, 0.7971, 0.8559], ["O", 0.2535, 0.129, 0.8888], ["La", 0.5957, 0.8658, 0.84], ["La", 0.9807, 0.9134, 0.9445], ["N", 0.7879, 0.1315, 0.9576], ["O", 0.4374, 0.4884, 0.9618], ["O", 0.7566, 0.4726, 0.6784], ["O", 0.2657, 0.5371, 0.7009], ["O", 0.6909, 0.3524, 0.6216], ["N", 0.6959, 0.0821, 0.7571], ["O", 0.5171, 0.3654, 0.8119], ["O", 0.5149, 0.4435, 0.9009], ["O", 0.3325, 0.6828, 0.9623], ["O", 0.0922, 0.7001, 0.8593], ["Al", 0.4512, 0.6263, 0.7056], ["O", 0.7239, 0.8163, 0.9602], ["La", 0.7356, 0.2676, 0.727], ["La", 0.5187, 0.1287, 0.7949], ["La", 0.6642, 0.5822, 0.9396], ["O", 0.7892, 0.8234, 0.7454], ["O", 0.4696, 0.6067, 0.741], ["O", 0.249, 0.241, 0.6625], ["La", 0.0756, 0.9719, 0.6778], ["Al", 0.703, 0.4436, 0.8152], ["Al", 0.3604, 0.569, 0.9417], ["O", 0.225, 0.434, 0.9231], ["O", 0.7351, 0.1016, 0.8292], ["O", 0.7089, 0.4216, 0.852]]}, "structure_after_r2scan": {"lattice_angstrom": [[9.567, 5.524, 0.0], [-9.567, 5.524, 0.0], [0.0, 0.0, 48.276]], "sites_fractional": [["Ga", 0.9982, 0.5027, 0.578], ["Ga", 0.1696, 0.8321, 0.5799], ["Ga", 0.0036, 0.0019, 0.5841], ["Ga", 0.1689, 0.3353, 0.58], ["Ga", 0.3356, 0.6652, 0.5807], ["Ga", 0.3379, 0.1644, 0.5792], ["Ga", 0.4948, 0.4939, 0.5841], ["Ga", 0.6686, 0.8358, 0.5841], ["Ga", 0.5018, 0.9962, 0.5832], ["Ga", 0.668, 0.3337, 0.5846], ["Ga", 0.8315, 0.6638, 0.5752], ["Ga", 0.8339, 0.1636, 0.5746], ["N", 0.169, 0.6674, 0.5662], ["N", 0.3361, 0.9973, 0.5672], ["N", 0.1689, 0.1655, 0.5676], ["N", 0.3352, 0.4997, 0.5673], ["N", 0.5028, 0.8328, 0.5684], ["N", 0.504, 0.333, 0.5685], ["N", 0.6638, 0.6651, 0.5695], ["N", 0.8394, 0.9993, 0.5678], ["N", 0.667, 0.1662, 0.5688], ["N", 0.8282, 0.4966, 0.5664], ["N", 0.0005, 0.8334, 0.569], ["N", 0.9997, 0.3341, 0.5673], ["Ga", 0.1683, 0.6676, 0.5267], ["Ga", 0.3343, 0.9999, 0.5273], ["Ga", 0.167, 0.1663, 0.5276], ["Ga", 0.3342, 0.5004, 0.5275], ["Ga", 0.5002, 0.8336, 0.5282], ["Ga", 0.501, 0.3342, 0.5282], ["Ga", 0.6636, 0.6661, 0.528], ["Ga", 0.8342, 0.9978, 0.5272], ["Ga", 0.6643, 0.1667, 0.5276], ["Ga", 0.8316, 0.4979, 0.5264], ["Ga", 0.0016, 0.8352, 0.5273], ["Ga", 0.0015, 0.3343, 0.5265], ["N", 0.0, 0.5, 0.5141], ["N", 0.1667, 0.8333, 0.5141], ["N", 0.0, 0.0, 0.5141], ["N", 0.1667, 0.3333, 0.5141], ["N", 0.3333, 0.6667, 0.5141], ["N", 0.3333, 0.1667, 0.5141], ["N", 0.5, 0.5, 0.5141], ["N", 0.6667, 0.8333, 0.5141], ["N", 0.5, 0.0, 0.5141], ["N", 0.6667, 0.3333, 0.5141], ["N", 0.8333, 0.6667, 0.5141], ["N", 0.8333, 0.1667, 0.5141], ["Ga", 0.0, 0.5, 0.4736], ["Ga", 0.1667, 0.8333, 0.4736], ["Ga", 0.0, 0.0, 0.4736], ["Ga", 0.1667, 0.3333, 0.4736], ["Ga", 0.3333, 0.6667, 0.4736], ["Ga", 0.3333, 0.1667, 0.4736], ["Ga", 0.5, 0.5, 0.4736], ["Ga", 0.6667, 0.8333, 0.4736], ["Ga", 0.5, 0.0, 0.4736], ["Ga", 0.6667, 0.3333, 0.4736], ["Ga", 0.8333, 0.6667, 0.4736], ["Ga", 0.8333, 0.1667, 0.4736], ["N", 0.1667, 0.6667, 0.4603], ["N", 0.3333, 1.0, 0.4603], ["N", 0.1667, 0.1667, 0.4603], ["N", 0.3333, 0.5, 0.4603], ["N", 0.5, 0.8333, 0.4603], ["N", 0.5, 0.3333, 0.4603], ["N", 0.6667, 0.6667, 0.4603], ["N", 0.8333, 1.0, 0.4603], ["N", 0.6667, 0.1667, 0.4603], ["N", 0.8333, 0.5, 0.4603], ["N", 0.0, 0.8333, 0.4603], ["N", 1.0, 0.3333, 0.4603], ["Ga", 0.1667, 0.6667, 0.4198], ["Ga", 0.3333, 1.0, 0.4198], ["Ga", 0.1667, 0.1667, 0.4198], ["Ga", 0.3333, 0.5, 0.4198], ["Ga", 0.5, 0.8333, 0.4198], ["Ga", 0.5, 0.3333, 0.4198], ["Ga", 0.6667, 0.6667, 0.4198], ["Ga", 0.8333, 1.0, 0.4198], ["Ga", 0.6667, 0.1667, 0.4198], ["Ga", 0.8333, 0.5, 0.4198], ["Ga", 0.0, 0.8333, 0.4198], ["Ga", 1.0, 0.3333, 0.4198], ["N", 0.0, 0.5, 0.4065], ["N", 0.1667, 0.8333, 0.4065], ["N", 0.0, 0.0, 0.4065], ["N", 0.1667, 0.3333, 0.4065], ["N", 0.3333, 0.6667, 0.4065], ["N", 0.3333, 0.1667, 0.4065], ["N", 0.5, 0.5, 0.4065], ["N", 0.6667, 0.8333, 0.4065], ["N", 0.5, 0.0, 0.4065], ["N", 0.6667, 0.3333, 0.4065], ["N", 0.8333, 0.6667, 0.4065], ["N", 0.8333, 0.1667, 0.4065], ["Ga", 0.0, 0.5, 0.366], ["Ga", 0.1667, 0.8333, 0.366], ["Ga", 0.0, 0.0, 0.366], ["Ga", 0.1667, 0.3333, 0.366], ["Ga", 0.3333, 0.6667, 0.366], ["Ga", 0.3333, 0.1667, 0.366], ["Ga", 0.5, 0.5, 0.366], ["Ga", 0.6667, 0.8333, 0.366], ["Ga", 0.5, 0.0, 0.366], ["Ga", 0.6667, 0.3333, 0.366], ["Ga", 0.8333, 0.6667, 0.366], ["Ga", 0.8333, 0.1667, 0.366], ["N", 0.1667, 0.6667, 0.3527], ["N", 0.3333, 1.0, 0.3527], ["N", 0.1667, 0.1667, 0.3527], ["N", 0.3333, 0.5, 0.3527], ["N", 0.5, 0.8333, 0.3527], ["N", 0.5, 0.3333, 0.3527], ["N", 0.6667, 0.6667, 0.3527], ["N", 0.8333, 1.0, 0.3527], ["N", 0.6667, 0.1667, 0.3527], ["N", 0.8333, 0.5, 0.3527], ["N", 0.0, 0.8333, 0.3527], ["N", 1.0, 0.3333, 0.3527], ["H", 0.3333, 1.0, 0.3316], ["H", 0.1667, 0.1667, 0.3316], ["H", 0.3333, 0.5, 0.3316], ["H", 0.5, 0.8333, 0.3316], ["H", 0.6667, 0.6667, 0.3316], ["H", 0.6667, 0.1667, 0.3316], ["H", 0.8333, 0.5, 0.3316], ["H", 0.0, 0.8333, 0.3316], ["H", 1.0, 0.3333, 0.3316], ["Ga", 0.9956, 0.4958, 0.9993], ["Ga", 0.1621, 0.8326, 0.0006], ["Ga", 0.0201, 0.0179, 0.0027], ["Ga", 0.1617, 0.3337, 0.0082], ["Ga", 0.3329, 0.6751, 0.0016], ["Ga", 0.3086, 0.1558, 0.9984], ["Ga", 0.4859, 0.4941, 0.9999], ["Ga", 0.6735, 0.8311, 0.9986], ["Ga", 0.4993, 0.0063, 0.9946], ["Ga", 0.658, 0.3382, 0.9981], ["Ga", 0.8369, 0.6683, 0.0014], ["Ga", 0.8276, 0.1557, 0.9957], ["N", 0.1621, 0.6649, 0.0138], ["N", 0.3316, 0.0009, 0.0122], ["N", 0.1709, 0.178, 0.0193], ["N", 0.328, 0.5054, 0.0142], ["N", 0.507, 0.8404, 0.0116], ["N", 0.4842, 0.3264, 0.012], ["N", 0.6604, 0.6578, 0.0126], ["N", 0.8382, 0.9969, 0.0131], ["N", 0.6648, 0.1704, 0.0103], ["N", 0.8298, 0.4974, 0.0133], ["N", 0.0011, 0.8387, 0.0142], ["N", 0.9911, 0.3271, 0.0132], ["Ga", 0.1656, 0.6664, 0.0538], ["Ga", 0.3344, 0.0007, 0.0527], ["Ga", 0.1676, 0.1665, 0.0574], ["Ga", 0.3344, 0.5021, 0.0549], ["Ga", 0.5026, 0.8365, 0.0526], ["Ga", 0.4972, 0.3314, 0.0527], ["Ga", 0.666, 0.6659, 0.0533], ["Ga", 0.834, 0.9999, 0.0532], ["Ga", 0.6657, 0.1668, 0.0516], ["Ga", 0.8323, 0.4988, 0.0534], ["Ga", 0.0005, 0.834, 0.0542], ["Ga", 0.9959, 0.3319, 0.054], ["N", 0.0, 0.5, 0.0671], ["N", 0.1667, 0.8333, 0.0671], ["N", 0.0, 0.0, 0.0671], ["N", 0.1667, 0.3333, 0.0671], ["N", 0.3333, 0.6667, 0.0671], ["N", 0.3333, 0.1667, 0.0671], ["N", 0.5, 0.5, 0.0671], ["N", 0.6667, 0.8333, 0.0671], ["N", 0.5, 0.0, 0.0671], ["N", 0.6667, 0.3333, 0.0671], ["N", 0.8333, 0.6667, 0.0671], ["N", 0.8333, 0.1667, 0.0671], ["Ga", 0.0, 0.5, 0.1076], ["Ga", 0.1667, 0.8333, 0.1076], ["Ga", 0.0, 0.0, 0.1076], ["Ga", 0.1667, 0.3333, 0.1076], ["Ga", 0.3333, 0.6667, 0.1076], ["Ga", 0.3333, 0.1667, 0.1076], ["Ga", 0.5, 0.5, 0.1076], ["Ga", 0.6667, 0.8333, 0.1076], ["Ga", 0.5, 0.0, 0.1076], ["Ga", 0.6667, 0.3333, 0.1076], ["Ga", 0.8333, 0.6667, 0.1076], ["Ga", 0.8333, 0.1667, 0.1076], ["N", 0.1667, 0.6667, 0.1209], ["N", 0.3333, 1.0, 0.1209], ["N", 0.1667, 0.1667, 0.1209], ["N", 0.3333, 0.5, 0.1209], ["N", 0.5, 0.8333, 0.1209], ["N", 0.5, 0.3333, 0.1209], ["N", 0.6667, 0.6667, 0.1209], ["N", 0.8333, 1.0, 0.1209], ["N", 0.6667, 0.1667, 0.1209], ["N", 0.8333, 0.5, 0.1209], ["N", 0.0, 0.8333, 0.1209], ["N", 1.0, 0.3333, 0.1209], ["Ga", 0.1667, 0.6667, 0.1614], ["Ga", 0.3333, 1.0, 0.1614], ["Ga", 0.1667, 0.1667, 0.1614], ["Ga", 0.3333, 0.5, 0.1614], ["Ga", 0.5, 0.8333, 0.1614], ["Ga", 0.5, 0.3333, 0.1614], ["Ga", 0.6667, 0.6667, 0.1614], ["Ga", 0.8333, 1.0, 0.1614], ["Ga", 0.6667, 0.1667, 0.1614], ["Ga", 0.8333, 0.5, 0.1614], ["Ga", 0.0, 0.8333, 0.1614], ["Ga", 1.0, 0.3333, 0.1614], ["N", 0.0, 0.5, 0.1747], ["N", 0.1667, 0.8333, 0.1747], ["N", 0.0, 0.0, 0.1747], ["N", 0.1667, 0.3333, 0.1747], ["N", 0.3333, 0.6667, 0.1747], ["N", 0.3333, 0.1667, 0.1747], ["N", 0.5, 0.5, 0.1747], ["N", 0.6667, 0.8333, 0.1747], ["N", 0.5, 0.0, 0.1747], ["N", 0.6667, 0.3333, 0.1747], ["N", 0.8333, 0.6667, 0.1747], ["N", 0.8333, 0.1667, 0.1747], ["Ga", 0.0, 0.5, 0.2152], ["Ga", 0.1667, 0.8333, 0.2152], ["Ga", 0.0, 0.0, 0.2152], ["Ga", 0.1667, 0.3333, 0.2152], ["Ga", 0.3333, 0.6667, 0.2152], ["Ga", 0.3333, 0.1667, 0.2152], ["Ga", 0.5, 0.5, 0.2152], ["Ga", 0.6667, 0.8333, 0.2152], ["Ga", 0.5, 0.0, 0.2152], ["Ga", 0.6667, 0.3333, 0.2152], ["Ga", 0.8333, 0.6667, 0.2152], ["Ga", 0.8333, 0.1667, 0.2152], ["N", 0.1667, 0.6667, 0.2285], ["N", 0.3333, 1.0, 0.2285], ["N", 0.1667, 0.1667, 0.2285], ["N", 0.3333, 0.5, 0.2285], ["N", 0.5, 0.8333, 0.2285], ["N", 0.5, 0.3333, 0.2285], ["N", 0.6667, 0.6667, 0.2285], ["N", 0.8333, 1.0, 0.2285], ["N", 0.6667, 0.1667, 0.2285], ["N", 0.8333, 0.5, 0.2285], ["N", 0.0, 0.8333, 0.2285], ["N", 1.0, 0.3333, 0.2285], ["H", 0.3333, 1.0, 0.2496], ["H", 0.1667, 0.1667, 0.2496], ["H", 0.3333, 0.5, 0.2496], ["H", 0.5, 0.8333, 0.2496], ["H", 0.6667, 0.6667, 0.2496], ["H", 0.6667, 0.1667, 0.2496], ["H", 0.8333, 0.5, 0.2496], ["H", 0.0, 0.8333, 0.2496], ["H", 1.0, 0.3333, 0.2496], ["O", 0.9385, 0.9234, 0.8386], ["La", 0.8608, 0.7055, 0.8613], ["La", 0.2101, 0.5819, 0.8782], ["N", 0.156, 0.0974, 0.9689], ["O", 0.0104, 0.357, 0.8746], ["O", 0.6959, 0.8763, 0.6196], ["O", 0.5794, 0.743, 0.801], ["O", 0.5264, 0.1612, 0.8783], ["La", 0.3665, 0.4925, 0.8077], ["La", 0.6001, 0.228, 0.9243], ["N", 0.4776, 0.9964, 0.9546], ["O", 0.0694, 0.8537, 0.7897], ["N", 0.5075, 0.5281, 0.683], ["La", 0.494, 0.8288, 0.7629], ["La", 0.2953, 0.9472, 0.8767], ["La", 0.9967, 0.6344, 0.9312], ["O", 0.4875, 0.7929, 0.691], ["La", 0.344, 0.2888, 0.7349], ["O", 0.3807, 0.5322, 0.86], ["O", 0.468, 0.4693, 0.6209], ["O", 0.4893, 0.0043, 0.6205], ["La", 0.6701, 0.9457, 0.6618], ["O", 0.936, 0.0514, 0.7787], ["O", 0.2314, 0.5968, 0.7954], ["La", 0.1276, 0.8904, 0.7447], ["O", 0.6598, 0.7362, 0.871], ["O", 0.8674, 0.6821, 0.9641], ["O", 0.0277, 0.1295, 0.9134], ["La", 0.7142, 0.6042, 0.7154], ["O", 0.4807, 0.6732, 0.9156], ["Al", 0.1558, 0.6562, 0.6284], ["O", 0.812, 0.6158, 0.812], ["La", 0.2547, 0.7644, 0.6937], ["N", 0.3159, 0.1078, 0.7624], ["O", 0.3056, 0.9777, 0.6678], ["O", 0.3232, 0.1395, 0.618], ["La", 0.2644, 0.2594, 0.9294], ["Al", 0.5103, 0.5977, 0.8854], ["O", 0.2021, 0.261, 0.8363], ["O", 0.9245, 0.336, 0.7458], ["O", 0.6261, 0.373, 0.9616], ["O", 0.7306, 0.3141, 0.8104], ["La", 0.2973, 0.483, 0.6551], ["Al", 0.3125, 0.8338, 0.9479], ["O", 0.8865, 0.7586, 0.911], ["La", 0.8684, 0.3907, 0.6552], ["O", 0.8383, 0.926, 0.6861], ["La", 0.6337, 0.9338, 0.9313], ["La", 0.4244, 0.294, 0.8593], ["O", 0.6073, 0.3852, 0.7352], ["O", 0.0391, 0.0213, 0.6215], ["O", 0.9972, 0.4758, 0.9621], ["La", 0.0025, 0.1323, 0.8631], ["La", 0.1604, 0.4954, 0.7506], ["O", 0.1561, 0.3136, 0.6172], ["La", 0.5249, 0.3614, 0.6561], ["Al", 0.1894, 0.1825, 0.629], ["N", 0.2388, 0.3495, 0.7691], ["La", 0.2039, 0.7783, 0.8147], ["O", 0.1905, 0.8288, 0.6187], ["La", 0.8917, 0.033, 0.7305], ["Al", 0.3354, 0.9913, 0.6328], ["O", 0.3097, 0.0481, 0.8308], ["La", 0.9488, 0.2916, 0.9282], ["La", 0.7739, 0.2856, 0.8632], ["O", 0.1093, 0.0738, 0.7171], ["O", 0.2502, 0.7696, 0.9143], ["La", 0.8243, 0.8054, 0.7922], ["O", 0.7697, 0.1802, 0.6797], ["O", 0.0483, 0.7793, 0.6989], ["O", 0.261, 0.7639, 0.7416], ["O", 0.995, 0.5361, 0.6143], ["O", 0.7367, 0.1264, 0.9029], ["O", 0.1614, 0.8173, 0.9628], ["La", 0.1612, 0.1088, 0.7997], ["O", 0.3021, 0.646, 0.6178], ["O", 0.8157, 0.4161, 0.9119], ["La", 0.8498, 0.2031, 0.7896], ["O", 0.4427, 0.9105, 0.8022], ["O", 0.1261, 0.5839, 0.6612], ["O", 0.3734, 0.8028, 0.857], ["O", 0.2687, 0.1337, 0.8934], ["La", 0.5898, 0.8692, 0.84], ["La", 0.9478, 0.9401, 0.9427], ["N", 0.8202, 0.1064, 0.9586], ["O", 0.4323, 0.4918, 0.9619], ["O", 0.7408, 0.4449, 0.6812], ["O", 0.2673, 0.5348, 0.7047], ["O", 0.688, 0.3482, 0.6217], ["N", 0.6651, 0.0751, 0.758], ["O", 0.5081, 0.3699, 0.8108], ["O", 0.5023, 0.4451, 0.9018], ["O", 0.3371, 0.6939, 0.9627], ["O", 0.0875, 0.7108, 0.8607], ["Al", 0.4537, 0.629, 0.7055], ["O", 0.6948, 0.8009, 0.961], ["La", 0.7122, 0.2533, 0.7242], ["La", 0.4913, 0.1376, 0.7927], ["La", 0.6613, 0.5838, 0.9389], ["O", 0.8563, 0.8127, 0.7434], ["O", 0.5222, 0.643, 0.7385], ["O", 0.2464, 0.2394, 0.6623], ["La", 0.0606, 0.9601, 0.6752], ["Al", 0.6889, 0.4452, 0.8187], ["Al", 0.3591, 0.5771, 0.9417], ["O", 0.2136, 0.4468, 0.9244], ["O", 0.7913, 0.104, 0.837], ["O", 0.6898, 0.4492, 0.8555]]}, "definitions": "The barrier for holes is the channel's valence edge less the insulator's, and that for electrons is the insulator's conduction edge less the channel's. By our own rule, the glass's valence edge passes over one filled level for every 20 anions, which in oxides usually puts it 0.2 to 0.7 eV under the highest, and with nitrogen can put it further. Its conduction edge passes over up to as many empty levels that are spread over fewer than ten atoms.", "run_times": ["r²SCAN and HSE06 on the channel's crystal (4 atoms): 11 s on 16 vCPUs (Intel Xeon).", "melt, quench and vibrations of the glass with PET-MAD, 6 runs (97 atoms): 1,445 to 1,793 s each on 4 vCPUs (AMD EPYC).", "r²SCAN relaxation of the glass in the DFT code, 6 runs (97 atoms): 278 to 640 s each on 16 vCPUs (AMD EPYC, Intel Xeon).", "levels of the glass in the DFT code, once with HSE06 and twice with dielectric-dependent PBE0, 6 runs (97 atoms): 256 to 972 s each on 16 vCPUs (AMD EPYC, Intel Xeon).", "melt and quench of the insulator on the channel with PET-MAD, 10 runs (276 atoms): 503 to 1,625 s each on 16 vCPUs (AMD EPYC, Intel Xeon).", "r²SCAN relaxation of the stack in the DFT code, 10 runs (366 atoms): 636 to 1,813 s each on 16 vCPUs (Intel Xeon)."]}